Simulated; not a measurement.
{"formula": "Sr3Ir2In3", "space_group": "Cmcm", "property": "Mössbauer parameters", "of": {"nucleus": "193Ir"}, "method": {"name": "r²SCAN", "program": "dft", "known_error": "These runs use's own PAW data, which differ from the ground state's."}, "notes": ["Spin–orbit coupling is left out, which can move the gradients at and beside Ir and In. In our tests it moved some heavy elements' by next to nothing, and Bi's in Bi₂Se₃ by over half."], "structure": {"cell": {"a": 4.49, "b": 11.657, "c": 16.677}, "sites": [["Sr", "4c", 0, 0.1445, 0.25], ["Sr", "8f", 0, 0.4378, 0.1063], ["Ir", "8f", 0, 0.2736, 0.6115], ["In", "4c", 0, 0.8455, 0.25], ["In", "8f", 0, 0.1577, 0.0358]], "relaxed_in": "r²SCAN", "starting_structure": "a calculated one from the Alexandria database"}, "values": {"sites": {"Ir": {"isomer_shift_mm_per_s": 0.6, "quadrupole_splitting_mm_per_s": -1.63, "Vzz_1e21_V_per_m2": -10.5, "asymmetry": 0.23, "Vzz_axis": "towards a neighbouring In"}}}, "ground_state": {"method": "r²SCAN", "program": "dft", "energy_above_hull_meV_per_atom": 46, "magnetic_order": "none"}, "notes_on_the_results": {"notes": ["The parameters are for atoms at rest. Velocities are for the γ ray of 73 keV. The splitting has the sign of eQVzz, for the ground level's tabulated quadrupole moment Q of +751 mb (Stone, IAEA, INDC(NDS)-0833, 2021).", "At Ir, a coarser mesh of k-points changes the quadrupole splitting by 0.08 mm/s.", "By Löwdin's projections in the DFT code, Ir's d orbitals hold 8.27 electrons, and dxy + dx²−y² − (dxz + dyz)/2 − dz² is +0.11, with z along the axis of Vzz. These counts move charge from anions to cations, so they compare only between sites with like neighbours, and to about 0.03 electron. A positive imbalance makes Vzz more positive, but uneven p orbitals, which aren't counted, often outweigh it.", "The isomer shift is against Ir metal, from the density at the nucleus by a straight line that is fitted to the measured shifts of 7 sites. So few sites make the known error itself unsure, and five of them are complex ions, which we calculated in salts of our own choice."]}, "run_times": {"this_property": ["r²SCAN single point with electric field gradients (16 atoms, 480 k-points): 2.6 min on 4 vCPUs (Intel Xeon).", "r²SCAN single point with electric field gradients on a coarser k-mesh as a check (16 atoms, 216 k-points): 91 s on 4 vCPUs (Intel Xeon).", "r²SCAN single point (16 atoms, 216 k-points): 24 s on 16 vCPUs (AMD EPYC).", "Together these used 23 vCPU-minutes."]}}